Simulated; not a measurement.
{"formula": "In4As3P", "space_group": "P-43m", "property": "point defect", "of": {"defect": "As on P's site"}, "method": {"name": "DD-RSH-CAM supercell at one k-point, with the atoms relaxed from where r²SCAN+rVV10 left them after a search in PBEsol, and corrected for its size, with r²SCAN+rVV10's changes of energy in a larger supercell of 96 atoms", "program": "VASP 6.6.1, with our DFT code for the band gap and the permittivities, and pydefect 0.10.1 for the correction", "known_error": "This sort of defect wasn't checked systematically, but donors' levels deeper than 0.1 eV were 0.4 eV from measured ones on average, and anion vacancies' 0.2 eV; those tests had no larger supercell and no relaxation in the hybrid."}, "notes": ["Those differ slightly, which adds to the error of any difference between the runs, and can by itself fail a check.", "Charges from +2 to −2 were calculated, in a supercell of 48 atoms whose images lie 10.4 Å apart. There, at one mean-value k-point, away from Γ, VASP relaxed 17 defect structures with PBEsol, and then, with r²SCAN+rVV10, the best at each charge that the defect held. A relaxation stops, often at its first step in the second functional, once it is predicted to gain under 4 meV more in the first or 8 meV in the second, and that gain is counted. One that runs out of steps may have up to 50 meV left. The size correction (after Kumagai and Oba) uses a static permittivity of 13.9, from our DFT code's perturbation theory with r²SCAN. That functional gives this crystal a direct gap of only 0.37 eV, so the permittivity is a rough one, from a coarse k-mesh that avoids the points of high symmetry.", "An electron that might trap itself beside it wasn't sought. Only the nearest neighbours are listed, so longer bonds may be left out."], "caution": "Some of these results are doubtful; see the notes after them.", "values": {"host_band_gap_eV": 0.71, "stable_charges": [0], "transition_levels": []}, "structure": {"cell": {"a": 6.032}, "sites": [["In", "4e", 0.246, 0.246, 0.246], ["As", "3c", 0, 0.5, 0.5], ["P", "1a", 0, 0, 0]], "relaxed_in": "r²SCAN+rVV10", "starting_structure": "an ordered model of a disordered alloy, made by putting other elements into a structure from the Materials Project or the Crystallography Open Database and relaxing it with the learned potential PET-OMat"}, "ground_state": {"method": "r²SCAN+rVV10", "program": "our DFT code", "energy_above_hull_meV_per_atom": 3, "magnetic_order": "none"}, "notes_on_the_results": {"notes": ["VASP then relaxed the perfect cell and two of the defect's structures in DD-RSH-CAM, on the same lattice but without dispersion forces. The perfect cell's atoms hardly moved. The valence-band top is the perfect cell's highest level, moved by r²SCAN's step from its k-point to the true top, and the gap of 0.7 eV is DD-RSH-CAM's by our DFT code. DD-RSH-CAM's share of exact exchange falls from 100% at short range to 8% at long range, which is the inverse of the crystal's electronic permittivity, and is half way between at 0.4 Å.", "With r²SCAN+rVV10, VASP also relaxed the states that are stable or nearly so in a larger supercell, of 96 atoms whose images lie 14.8 Å apart, and corrected them likewise. That changed their energies by 0.00 eV at 0. DD-RSH-CAM wasn't run in that cell, and its energies at those charges are given the same changes.", "The defect is neutral at every Fermi level, with no level found in the gap. No positive state was found to be stable in the gap. No negative state was found to be stable in the gap.", "Counting from the valence-band top, the study from r²SCAN+rVV10's energies, in HSE06's gap of 0.7 eV, has no level in the gap.", "At a charge of 0, it has 4 In at 2.63 Å, where P had 4 In at 2.57 Å.", "The defect's own relaxation in DD-RSH-CAM gained 0.05 eV at +2 and 0.00 eV at 0.", "Another form of this crystal is 1 meV per atom lower, so this one may be unstable to a distortion that this supercell can't hold.", "The remaining notes are on the crystal's structure and ground state.", "In r²SCAN+rVV10, a gap as narrow as this crystal's is often half the real one, or less."]}, "run_times": {"this_property": ["Our DFT code, r²SCAN DFPT permittivity and Born charges with their ground state (8 atoms, 256 k-points, further k-points of its own for the field's response): 25 s on 16 vCPUs (AMD EPYC).", "Our DFT code, RPA@r²SCAN dielectric matrix at one q-point with its ground state (8 atoms, 4 k-points, 916 empty bands, 150 eV screening cutoff): 16 s on 16 vCPUs (AMD EPYC).", "Our DFT code, DD-RSH-CAM single point (8 atoms, 5×5×5 k-mesh): 47 s on 16 vCPUs (AMD EPYC).", "Our DFT code, DD-RSH-CAM's screened stand-in single point with band energies (8 atoms, 5×5×5 k-mesh, bands at 2 k-points): 66 s on 16 vCPUs (AMD EPYC).", "Our DFT code, r²SCAN single point, 2 runs (8 atoms): 6 s (54 k-points) and 9 s (256 k-points) on 4 vCPUs (AMD EPYC).", "Our DFT code, r²SCAN single point with band energies, 4 runs (8 atoms, 5×5×5 k-mesh): from 6 s (bands at 2 k-points) to 11 s (bands at 4 k-points) on 4 vCPUs (AMD EPYC), summing to 37 s.", "Our DFT code, HSE06 single point with band energies (8 atoms, 5×5×5 k-mesh, bands at 2 k-points): 53 s on 16 vCPUs (AMD EPYC).", "Our DFT code, r²SCAN DFPT permittivity and Born charges with their ground state (8 atoms, 54 k-points): 2.2 min on 4 vCPUs (AMD EPYC).", "Our DFT code, r²SCAN DFPT Γ-point phonons with their ground state (8 atoms, 54 k-points): 11 min on 4 vCPUs (AMD EPYC).", "pydefect, finite-size charge corrections, 16 runs: 1 to 3 s each on 4 vCPUs (AMD EPYC), summing to 31 s.", "Its runs, timed or not, include those on the perfect crystal, and the semilocal search for the defect's structures."]}}